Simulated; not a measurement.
{"formula": "YCrMoO6", "space_group": "P-31c", "property": "magnetocrystalline anisotropy and orbital moments", "method": {"name": "r²SCAN with spin–orbit coupling, in the projected form, by second variation", "program": "dft", "known_error": "On insulators with first-row d³ or high-spin d⁵ ions in our tests, it missed the measured anisotropy by up to 0.35 meV per magnetic atom. On eight of those in the DFT code, second variation missed by up to 0.13 meV, which was half of that crystal's measured value, and gave the wrong sign for one with a tiny anisotropy. r²SCAN has no unique form for spins that can tilt. On 60 random magnets with small cells, in the DFT code but with older PAW data and coarser k-meshes, the spin–orbit part in its multicollinear form, which we trust less, differed from the projected form's by a median of 21%, and had the other sign for 6. In the projected form, second variation came within 10% of self-consistent runs for 56 of the 58 of those that had both."}, "notes": ["These values belong to the calculated collinear order, which may well not be the real one, and another order would have others.", "The anisotropy is for 0 K, and includes the dipolar energy. We haven't tested the orbital moments against measurements.", "The remaining notes are on the crystal's structure and ground state.", "In our tests on oxides, the gap in r²SCAN with a U missed measured ones by 0.5 eV on average, and was about as often too wide as too narrow.", "r²SCAN+U can choose the wrong magnetic order, or give one to a crystal that really has none."], "caution": "Some of these results are doubtful; see the notes after them.", "structure": {"cell": {"a": 5.089, "c": 9.707}, "sites": [["Y", "2b", 0, 0, 0], ["Cr", "2c", "1/3", "2/3", 0.25], ["Mo", "2d", "2/3", "1/3", 0.25], ["O", "12i", 0.009, 0.366, 0.6404]], "relaxed_in": "r²SCAN+U (U = 1 eV on Cr and 2.7 eV on Mo)", "starting_structure": "a calculated one from the Open Quantum Materials Database"}, "values": {"anisotropy_constant_MJ_per_m3": 0.036, "anisotropy_energy_meV_per_magnetic_atom": 0.024, "easy_axis": "c", "direction_is_clear_of_the_known_error": false, "spin_magnetisation_T": 0.32, "orbital_moments_μB": {"spins along c": {"Cr": -0.025, "Mo": -0.004}, "spins along [1 −1 0]": {"Cr": -0.024, "Mo": -0.004}}}, "ground_state": {"method": "r²SCAN+U", "program": "dft", "energy_above_hull_meV_per_atom": 47, "magnetic_order": "ferromagnetic", "kind_of_order_is_decided_in_this_method": false}, "notes_on_the_results": {"notes": ["Spin–orbit coupling is added to the collinear state by second variation. In r²SCAN the spin moments within atomic spheres are Cr 2.36, Mo 0.07 μB. This calculation leaves out the U, so its moments and gap differ from the ground state's. Without spin–orbit coupling, and on a rough k-mesh, the gap is about 1.3 eV.", "The easy axis comes out as c. Spins at right angles to it, along [1 −1 0], cost 0.0243 meV per magnetic atom more, so K = 0.0357 MJ/m³, to within about 0.0001 from the k-points and their smearing. K is less than semilocal functionals usually miss by in an insulator, so which direction is easier isn't settled.", "In meV per magnetic atom, the energy along [1 −1 0] less that along c is made of +0.0300 from spin–orbit coupling in second variation and −0.0057 from the dipolar fields between the atoms (without a sample's shape). Half the change in each element's spin–orbit energy is Y +0.0008, Cr +0.0355, Mo −0.0065, O +0.0001. That splits what two elements cause together equally between them, and would add up to the first part if second order were exact.", "Orbital moments are means over a site's atoms, projected on orthogonalised (Löwdin) atomic orbitals, in second variation, and positive where parallel to the atom's spin.", "The anisotropy field 2|K|/M would be 0.280 T and the hardness 0.66, but no field, magnetic hardness or energy product is given as a value, since K's sign isn't settled.", "The dipolar part is summed over the spin density of the run without spin–orbit coupling. It leaves out each atom's field on itself, taking an atom to be all the points that lie nearest to it. With touching spheres as the atoms, it would be −0.0020 meV per magnetic atom, in place of −0.0057.", "In its projected form, r²SCAN sees the spin density only along the direction that is being tested, so a tilt of the spins away from that direction has no exchange field.", "The finest k-mesh has 384 points, with a smearing of 0.05 eV. The directions are compared by their free energies at that smearing. The PAW data and the cutoff, of 594 eV, are the defaults of the DFT code.", "The remaining notes are on the crystal's structure and ground state.", "The magnetic order is undecided, since the lowest states are too close to rank with confidence.", "The gap depends on the order: in r²SCAN+U and on the same k-points, another state, with opposed spins and no net moment, has a gap that is 0.12 eV wider."]}, "run_times": {"this_property": ["r²SCAN single point (18 atoms, 48 k-points, spin-polarised): 22 s on 4 vCPUs (Intel Xeon).", "NumPy and SciPy, dipolar sum over the spin density: 21 s on 4 vCPUs (Intel Xeon).", "r²SCAN single point with force-theorem magnetic anisotropy, continued from the converged state (18 atoms, 48 k-points, 384-point k-mesh for the non-self-consistent bands, spin-polarised): 2.3 min on 4 vCPUs (Intel Xeon).", "Together these used 12 vCPU-minutes."]}}